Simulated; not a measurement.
{"material": "amorphous SiO₂/largely crystalline HfO₂ with an oxide layer of 50% Bi and 50% La", "family": "dipole layers between amorphous silica and largely crystalline hafnia", "design": {"dopant": "La", "codopant": "Bi", "share": 50}, "added_cations_1e14_per_cm2": {"Bi": 3.63, "La": 3.63}, "method": "Learned potentials made this structure. NEP89 quenched the two films, and PET-MAD relaxed them, and then, with every mass set to 25 u, melted the middle of the stack at 5000 K, held it at 3200 K for 4.5 ps, cooled it to 1400 K in 9 ps and then to 100 K, and relaxed it. r²SCAN at 500 eV (PAW, Γ point, dipole correction) then relaxed it for up to 12 steps, towards 0.12 eV/Å. Atoms tagged 0 stayed where the potentials put them, and those tagged 2 moved as one body. The undoped stacks' and crystalline oxides' values were calculated beforehand in the DFT code, with the same PAW files. A threshold shift is the vacuum step of a blank, which is the same stack with a layer of HfO₂, less this stack's.", "check_against_measurements": "This method missed its check: for six elements, differences between mean shifts were 0.32 V off, where 0.25 was allowed and predicting no change gives 0.44. That supports a large change's direction, and not its size. The other quantities are unchecked. No measured shift was compared for Bi.", "limits": "There is no silicon channel, gate metal or fixed charge, and the layer was put at the interface by hand. The potentials have no explicit long-range electrostatics. PET-MAD's energies favour large dipoles more than r²SCAN's do, so it probably exaggerates differences between layers. The slab's free faces can set its gap. The melt's height is fixed by an assumed volume for each oxide, which the added thickness mostly repeats.", "note": "This is one small glass. Its step scatters from glass to glass by 0.6 to 1.2 V, depending on the layer, so only the mean of many is a prediction. A state's shares are as the DFT code divides it among the atoms, and another division would give other shares.", "zero_of_the_shifts": "The blank only adds HfO₂ to HfO₂, which should shift nothing, yet its vacuum step lies 0.26 ± 0.05 V from that of the stack with no layer, for an unknown cause. So the zero of these shifts is unsure by about that much, and those from the blank were mostly more negative than the measured ones.", "threshold_shift_of_all_cells_V": {"mean": -0.727, "standard_error": 0.077, "cells": 128, "mean_from_the_stack_with_no_layer": -0.463}, "r2SCAN": {"vacuum_step_hafnia_less_silica_eV": 0.337, "slab_gap_eV": 3.624, "highest_filled_state_shares": {"O": 0.95, "Si": 0.0, "Hf": 0.05, "Bi": 0.0, "La": 0.0}, "lowest_empty_state_shares": {"O": 0.45, "Si": 0.05, "Hf": 0.04, "Bi": 0.46, "La": 0.01}, "threshold_shift_V": -2.242, "largest_force_left_eV_per_angstrom": 0.064, "dopants": {"Bi": {"effective_coordination_number": 3.48, "oxygen_bond_angstrom": 2.188, "share_of_its_oxygens_on_Si": 0.42, "share_of_its_oxygens_on_Hf": 0.67}, "La": {"effective_coordination_number": 5.2, "oxygen_bond_angstrom": 2.42, "share_of_its_oxygens_on_Si": 0.25, "share_of_its_oxygens_on_Hf": 0.8}}, "Si_O_Si_bridges": 40, "oxygens_on_one_Si": 16, "O_O_bonds": 0}, "structure_from_the_learned_potentials": {"cell_angstrom": [10.5, 10.5, 30.0], "elements": "O O O O O Si O Si O O O O Si O Si O Si O Si O O O O Si O Si Si Si O Si O O O Si O Si Si O Si Si O O Si O O Si O Si O O O O O O O Si Si O O O O Si O O O O O O Si O O Si O Hf O O O O Hf Hf O O Hf O O Hf O O Hf O Hf O O O O O Hf O Hf O O O O O O O Hf O O O Hf Hf Hf O O Hf O Hf Hf O O O Hf Hf Hf O O O O O O Hf Hf Hf O O Hf O O O O O O Hf O Bi La Bi O O O O La O O O O La La O O Bi O Bi", "tags": "00010111010101100110000000010110111000000010110111001100010111111011110112222121121122112121222212112222122121122112121222111122211211121111121211111111111111111111", "positions_angstrom": [[1.98, 3.914, 8.102], [7.871, 2.614, 8.22], [5.545, 5.747, 6.724], [4.91, 7.999, 10.503], [4.013, 0.08, 6.144], [3.263, 2.694, 13.479], [3.286, 3.074, 10.367], [1.802, 3.022, 10.973], [9.98, 6.447, 5.342], [9.844, 0.644, 14.633], [4.756, 4.007, 8.492], [7.871, 10.47, 12.57], [0.583, 4.335, 8.832], [7.024, 9.489, 10.175], [2.971, 10.33, 12.507], [0.914, 9.46, 9.082], [7.845, 2.907, 6.605], [1.962, 3.17, 12.573], [1.94, 0.205, 9.712], [8.814, 4.104, 6.084], [8.344, 1.584, 5.77], [6.611, 7.559, 8.401], [1.002, 4.284, 5.689], [5.262, 9.753, 6.76], [1.362, 9.98, 6.568], [8.335, 0.04, 6.292], [10.143, 5.045, 6.183], [3.416, 6.256, 15.947], [5.351, 8.254, 6.137], [8.541, 4.518, 12.054], [3.698, 1.258, 12.783], [2.798, 0.661, 8.396], [10.024, 4.63, 18.157], [8.235, 10.2, 10.998], [2.834, 2.483, 14.995], [9.176, 7.733, 5.981], [5.084, 4.227, 6.922], [10.095, 8.07, 7.278], [2.203, 3.553, 6.514], [0.196, 9.522, 7.633], [6.27, 3.27, 6.354], [4.989, 9.603, 8.347], [5.543, 4.655, 12.471], [9.394, 0.018, 7.547], [8.699, 1.038, 10.203], [4.288, 4.256, 9.967], [2.123, 1.965, 6.209], [4.009, 6.88, 11.291], [9.51, 3.808, 13.116], [8.355, 3.593, 10.702], [6.756, 10.362, 6.631], [8.835, 9.25, 5.363], [10.245, 3.05, 15.802], [4.566, 3.701, 13.364], [10.26, 2.956, 9.005], [2.582, 0.539, 6.797], [6.294, 7.138, 6.854], [2.849, 10.058, 10.885], [7.734, 7.048, 6.173], [3.648, 5.734, 10.178], [0.307, 7.718, 13.229], [6.543, 0.401, 16.869], [8.984, 6.002, 11.595], [2.626, 7.36, 11.963], [1.279, 1.523, 10.483], [10.331, 5.324, 7.785], [5.556, 4.122, 10.942], [1.019, 4.439, 10.427], [8.779, 2.534, 9.562], [7.094, 4.58, 12.892], [3.7, 4.014, 6.106], [5.868, 8.662, 9.38], [6.513, 3.733, 18.505], [1.767, 7.355, 23.13], [5.265, 0.672, 24.657], [0.017, 0.985, 22.831], [5.264, 3.479, 24.595], [6.164, 9.661, 19.72], [8.768, 2.105, 23.125], [9.075, 0.861, 19.3], [1.73, 7.489, 20.986], [1.765, 0.672, 24.652], [6.713, 3.711, 20.518], [8.472, 2.227, 20.656], [5.268, 8.732, 24.604], [5.268, 7.356, 23.134], [6.505, 9.295, 16.546], [0.401, 8.061, 18.492], [3.518, 10.021, 24.229], [5.233, 0.846, 17.697], [0.018, 10.023, 24.227], [6.427, 1.065, 15.37], [3.516, 0.986, 22.837], [8.767, 5.92, 24.655], [5.262, 5.918, 24.657], [7.021, 8.764, 22.652], [4.431, 9.914, 18.904], [0.016, 6.238, 22.835], [1.825, 1.106, 19.381], [2.273, 6.188, 17.143], [1.765, 5.919, 24.651], [3.516, 6.239, 22.835], [1.763, 3.479, 24.59], [7.016, 6.24, 22.842], [3.62, 7.97, 18.816], [3.51, 3.509, 22.64], [0.014, 4.768, 24.22], [8.98, 6.274, 16.456], [0.016, 8.759, 22.649], [3.325, 0.138, 20.247], [3.548, 3.391, 20.441], [3.513, 4.769, 24.221], [5.265, 2.105, 23.128], [8.946, 7.418, 21.047], [7.377, 7.024, 18.523], [7.018, 10.022, 24.233], [5.264, 2.344, 20.984], [1.765, 2.104, 23.121], [7.126, 8.064, 20.253], [1.77, 8.73, 24.599], [8.765, 3.481, 24.594], [0.012, 3.51, 22.637], [2.262, 8.001, 14.009], [2.018, 8.29, 17.37], [0.017, 8.577, 20.451], [0.142, 1.482, 18.206], [7.015, 3.513, 22.642], [7.017, 0.99, 22.844], [8.768, 8.731, 24.607], [8.245, 4.937, 20.048], [8.735, 9.358, 19.447], [7.015, 4.77, 24.226], [8.033, 5.151, 17.962], [3.563, 6.661, 20.377], [2.358, 5.05, 20.203], [8.771, 0.673, 24.654], [9.723, 9.549, 13.494], [4.943, 4.914, 20.38], [5.347, 7.38, 21.022], [4.989, 6.199, 12.437], [0.283, 0.042, 20.321], [3.525, 8.763, 22.647], [1.705, 2.447, 20.96], [8.768, 7.358, 23.135], [2.604, 6.056, 14.538], [0.153, 7.208, 11.211], [6.224, 9.545, 14.185], [5.409, 3.403, 16.658], [3.902, 9.226, 13.299], [1.536, 10.073, 13.238], [3.041, 2.584, 18.7], [9.519, 9.197, 11.324], [0.057, 4.517, 20.448], [7.956, 0.767, 17.593], [8.358, 8.69, 14.573], [7.408, 4.038, 16.186], [3.583, 7.923, 15.809], [1.168, 1.165, 15.932], [8.725, 8.444, 16.989], [2.449, 10.257, 17.74], [1.028, 8.726, 15.63], [8.524, 2.631, 14.672], [4.731, 5.417, 16.259], [0.276, 5.097, 16.189]]}, "structure_after_r2SCAN": {"cell_angstrom": [10.5, 10.5, 30.0], "elements": "O O O O O Si O Si O O O O Si O Si O Si O Si O O O O Si O Si Si Si O Si O O O Si O Si Si O Si Si O O Si O O Si O Si O O O O O O O Si Si O O O O Si O O O O O O Si O O Si O Hf O O O O Hf Hf O O Hf O O Hf O O Hf O Hf O O O O O Hf O Hf O O O O O O O Hf O O O Hf Hf Hf O O Hf O Hf Hf O O O Hf Hf Hf O O O O O O Hf Hf Hf O O Hf O O O O O O Hf O Bi La Bi O O O O La O O O O La La O O Bi O Bi", "tags": "00010111010101100110000000010110111000000010110111001100010111111011110112222121121122112121222212112222122121122112121222111122211211121111121211111111111111111111", "positions_angstrom": [[1.98, 3.914, 8.102], [7.871, 2.614, 8.22], [5.545, 5.747, 6.724], [4.936, 8.023, 10.497], [4.013, 0.08, 6.144], [3.291, 2.7, 13.442], [3.278, 3.094, 10.352], [1.802, 3.038, 10.971], [9.98, 6.447, 5.342], [9.815, 0.535, 14.589], [4.756, 4.007, 8.492], [7.892, 10.434, 12.506], [0.583, 4.335, 8.832], [7.053, 9.518, 10.104], [2.976, 10.342, 12.464], [0.914, 9.46, 9.082], [7.845, 2.907, 6.605], [1.979, 3.196, 12.563], [1.933, 0.218, 9.708], [8.814, 4.104, 6.084], [8.344, 1.584, 5.77], [6.611, 7.559, 8.401], [1.002, 4.284, 5.689], [5.262, 9.753, 6.76], [1.362, 9.98, 6.568], [8.335, 0.04, 6.292], [10.143, 5.045, 6.183], [3.426, 6.175, 15.753], [5.351, 8.254, 6.137], [8.532, 4.615, 11.998], [3.702, 1.271, 12.723], [2.798, 0.661, 8.396], [10.019, 4.576, 17.931], [8.265, 10.201, 10.942], [2.889, 2.48, 14.957], [9.176, 7.733, 5.981], [5.084, 4.227, 6.922], [10.095, 8.07, 7.278], [2.203, 3.553, 6.514], [0.196, 9.522, 7.633], [6.27, 3.27, 6.354], [4.989, 9.603, 8.347], [5.542, 4.687, 12.445], [9.394, 0.018, 7.547], [8.718, 1.064, 10.191], [4.285, 4.27, 9.958], [2.123, 1.965, 6.209], [4.003, 6.895, 11.227], [9.534, 3.966, 13.057], [8.336, 3.626, 10.683], [6.756, 10.362, 6.631], [8.835, 9.25, 5.363], [10.263, 2.998, 15.601], [4.6, 3.696, 13.328], [10.26, 2.956, 9.005], [2.582, 0.539, 6.797], [6.294, 7.138, 6.854], [2.867, 10.07, 10.845], [7.734, 7.048, 6.173], [3.664, 5.76, 10.099], [0.304, 7.682, 13.079], [6.573, 0.339, 16.701], [8.918, 6.082, 11.439], [2.599, 7.378, 11.83], [1.28, 1.538, 10.477], [10.331, 5.324, 7.785], [5.553, 4.145, 10.922], [1.02, 4.452, 10.419], [8.775, 2.559, 9.567], [7.094, 4.678, 12.844], [3.7, 4.014, 6.106], [5.884, 8.674, 9.368], [6.449, 3.694, 18.279], [1.748, 7.245, 22.896], [5.246, 0.562, 24.424], [-0.002, 0.876, 22.597], [5.245, 3.369, 24.362], [6.159, 9.549, 19.47], [8.749, 1.995, 22.891], [9.108, 0.762, 19.124], [1.69, 7.359, 20.753], [1.746, 0.562, 24.419], [6.676, 3.626, 20.306], [8.486, 2.114, 20.448], [5.25, 8.622, 24.37], [5.249, 7.246, 22.9], [6.458, 9.23, 16.406], [0.367, 7.967, 18.279], [3.499, 9.911, 23.995], [5.267, 0.83, 17.506], [-0.0, 9.913, 23.993], [6.483, 0.979, 15.192], [3.498, 0.877, 22.604], [8.748, 5.81, 24.421], [5.243, 5.809, 24.423], [7.002, 8.654, 22.418], [4.443, 9.823, 18.649], [-0.002, 6.129, 22.601], [1.846, 0.993, 19.191], [2.28, 6.087, 16.939], [1.746, 5.809, 24.417], [3.498, 6.129, 22.601], [1.744, 3.37, 24.356], [6.997, 6.13, 22.608], [3.605, 7.88, 18.606], [3.491, 3.399, 22.406], [-0.005, 4.658, 23.986], [8.912, 6.174, 16.224], [-0.002, 8.65, 22.415], [3.346, 0.008, 20.015], [3.532, 3.299, 20.219], [3.494, 4.659, 23.987], [5.247, 1.995, 22.894], [8.939, 7.275, 20.816], [7.381, 6.931, 18.327], [6.999, 9.912, 23.999], [5.249, 2.242, 20.741], [1.747, 1.994, 22.888], [7.107, 7.972, 20.067], [1.751, 8.62, 24.365], [8.747, 3.371, 24.36], [-0.007, 3.4, 22.403], [2.255, 7.955, 13.887], [2.008, 8.186, 17.203], [-0.008, 8.47, 20.252], [0.166, 1.361, 17.998], [6.996, 3.403, 22.408], [6.998, 0.88, 22.61], [8.75, 8.622, 24.373], [8.231, 4.81, 19.813], [8.716, 9.271, 19.306], [6.996, 4.66, 23.992], [8.016, 5.054, 17.746], [3.544, 6.564, 20.167], [2.356, 4.95, 19.93], [8.753, 0.563, 24.421], [9.712, 9.489, 13.418], [4.938, 4.82, 20.205], [5.331, 7.282, 20.791], [4.943, 6.212, 12.397], [0.305, -0.074, 20.108], [3.507, 8.653, 22.414], [1.709, 2.336, 20.737], [8.749, 7.248, 22.901], [2.606, 5.993, 14.34], [0.145, 7.211, 11.073], [6.211, 9.434, 14.07], [5.361, 3.298, 16.458], [3.895, 9.212, 13.214], [1.54, 10.085, 13.176], [3.051, 2.468, 18.477], [9.548, 9.197, 11.207], [0.045, 4.485, 20.243], [7.994, 0.655, 17.414], [8.35, 8.58, 14.44], [7.422, 3.858, 15.985], [3.578, 7.847, 15.634], [1.188, 1.101, 15.798], [8.713, 8.348, 16.852], [2.462, 10.155, 17.512], [0.995, 8.624, 15.464], [8.529, 2.59, 14.501], [4.76, 5.359, 16.043], [0.242, 5.057, 15.95]]}, "run_times": ["melt and quench of 2 cells with the learned potential PET-MAD, 64 runs (164 atoms): 2,328 to 7,603 s each on 4 vCPUs (AMD EPYC, Intel Xeon).", "r²SCAN relaxation, 128 runs (164 atoms): 131 to 1,027 s each on 16 vCPUs (AMD EPYC, Intel Xeon).", "HSE06 single point, 4 runs (164 atoms): 417 to 1,067 s each on 16 vCPUs (AMD EPYC, Intel Xeon)."]}